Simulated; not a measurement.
{"formula": "Ti2Ni9Rh", "space_group": "P4/mmm", "property": "electric field gradients and quadrupole couplings", "method": {"name": "r²SCAN", "program": "our DFT code", "known_error": "In our tests on 74 crystals, none a known magnet or with a U, 83 quadrupole couplings lay typically 10% from the measured ones, but small ones can be far off, and in four salts with nearly degenerate d orbitals Fe's Mössbauer splittings were mostly 1.6 to 3 times too large."}, "notes": ["The gradients are for atoms at rest. Vzz is the tensor's principal value of largest size. A coupling is the size of eQVzz/h, for the isotope's tabulated quadrupole moment Q (Stone, IAEA, INDC(NDS)-0833, 2021). A site's number counts its element's sites in the structure's order.", "The gradient at Ni1, Ni2, Ni3 and Ni4 is less sure than the known error says. In our repeats of gradients over 0.3 × 10²¹ V/m² that passed our other checks, our DFT code's and VASP's sizes differed by over a quarter at 17 of 48 sites of Ni and 12 of 44 of Ir, against 4% of all others.", "The gradients are those of the magnetic state, whose order, uneven filling of the orbitals or slight distortion can give a site a gradient or an asymmetry that the structure's symmetry forbids. Where it makes a site's atoms differ, the largest is given. An NQR line leaves out the hyperfine field of that order, which would split it.", "The remaining notes are on the crystal's structure and ground state.", "r²SCAN can give a metal moments that are too large, or that the real one lacks, and can choose the wrong order."], "caution": "Some of these results are doubtful; see the notes after them.", "values": {"sites": {"Ti": {"Vzz_1e21_V_per_m2": -0.04, "asymmetry": 0.0, "Vzz_axis": "along c", "isotope": "49Ti", "quadrupole_coupling_size_MHz": 0.257, "highest_NQR_line_MHz": 0.055}, "Ni1": {"Vzz_1e21_V_per_m2": 1.96, "asymmetry": 0.0, "isotope": "61Ni", "quadrupole_coupling_size_MHz": 7.67, "highest_NQR_line_MHz": 3.84}, "Ni2": {"Vzz_1e21_V_per_m2": -3.09, "asymmetry": 0.17, "isotope": "61Ni", "quadrupole_coupling_size_MHz": 12.1, "highest_NQR_line_MHz": 6.09}, "Ni3": {"Vzz_1e21_V_per_m2": -3.64, "asymmetry": 0.0, "isotope": "61Ni", "quadrupole_coupling_size_MHz": 14.3, "highest_NQR_line_MHz": 7.13}, "Ni4": {"Vzz_1e21_V_per_m2": 1.06, "asymmetry": 0.47, "isotope": "61Ni", "quadrupole_coupling_size_MHz": 4.14, "highest_NQR_line_MHz": 2.14}, "Rh": {"Vzz_1e21_V_per_m2": -1.2, "asymmetry": 0.0}}}, "structure": {"cell": {"a": 3.57, "c": 10.782}, "sites": [["Ti", "2g", 0, 0, 0.3332], ["Ni", "1c", 0.5, 0.5, 0], ["Ni", "2e", 0, 0.5, 0.5], ["Ni", "2h", 0.5, 0.5, 0.3351], ["Ni", "4i", 0, 0.5, 0.1685], ["Rh", "1a", 0, 0, 0]], "relaxed_in": "r²SCAN", "starting_structure": "a calculated one from the Alexandria database"}, "ground_state": {"method": "r²SCAN", "program": "our DFT code", "energy_above_hull_meV_per_atom": 85, "magnetic_order": "antiferromagnetic", "kind_of_order_is_decided_in_this_method": false}, "notes_on_the_results": {"notes": ["At Ti, a coarser mesh of k-points changes the gradient by 22%.", "At Ni1, Ni2, Ni3, Ni4 and Rh, a coarser mesh of k-points may change the gradient by up to a quarter, or by 0.04 × 10²¹ V/m² where it is small.", "The remaining notes are on the crystal's structure and ground state.", "The magnetic order is undecided, since the lowest states are too close to rank with confidence.", "The ground state leaves out spin–orbit coupling, which is strong on Rh, and can change or remove the moments, and with them the order and any gap."]}, "run_times": {"this_property": ["Our DFT code, r²SCAN single point with electric field gradients, 2 runs (24 atoms, spin-polarised): 77 s (392 k-points) and 1.8 min (676 k-points) on 16 vCPUs (Intel Xeon)."]}}